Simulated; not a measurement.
{"formula": "CoPd2Te2", "space_group": "Ibam", "property": "plasma frequency and Fermi velocity", "method": {"name": "r²SCAN", "program": "The DFT code and BoltzTraP2 26.3.1", "known_error": "In our tests on 28 metals, its plasma frequencies missed the measured ones by 13% in the median and were mostly too high, most of all in the magnets Fe and FeSn, at 1.7 and 2.6 times the measured."}, "notes": ["The sums over the Fermi surface are at 300 K, without spin–orbit coupling, averaged over magnetic domains. The plasma frequency is Drude's, unscreened. All electrons are taken to have one mean free path λ, which isn't calculated. Correlations that make electrons heavier are left out.", "These are the figures of the magnetic order that is given, and can change much with that order.", "The remaining notes are on the crystal's structure and ground state.", "r²SCAN puts the magnetic metals Cr, Fe and Co too low in energy beside many of their compounds, so this crystal's energy above the hull may be too high."], "caution": "Some of these results are doubtful; see the notes after them.", "values": {"plasma_frequency_eV": 2.87, "rms_fermi_velocity_1e5_m_per_s": 4.07, "resistivity_times_mean_free_path_1e-16_ohm_m2": 26.2, "lowest_plasma_frequency_eV": 2.73, "highest_plasma_frequency_eV": 3.14, "resistivity_times_mean_free_path_along_best_axis_1e-16_ohm_m2": 24.5, "resistivity_times_mean_free_path_along_worst_axis_1e-16_ohm_m2": 27.7}, "structure": {"cell": {"a": 6.307, "b": 11.152, "c": 5.219}, "sites": [["Co", "4a", 0, 0, 0.25], ["Pd", "8j", 0.1319, 0.3935, 0], ["Te", "8j", 0.2163, 0.1422, 0]], "relaxed_in": "r²SCAN", "starting_structure": "a calculated one from the Materials Project"}, "ground_state": {"method": "r²SCAN", "program": "dft", "energy_above_hull_meV_per_atom": 72, "magnetic_order": "antiferromagnetic", "kind_of_order_is_decided_in_this_method": false}, "notes_on_the_results": {"notes": ["The plasma frequency is 3.14 eV along b, 2.73 along c and 2.73 along a, with a root mean square of 2.87.", "The resistivity times λ is 24.5 × 10⁻¹⁶ Ω m² along b, 26.7 along a and 27.7 along c, with a harmonic mean of 26.2.", "A check of the slopes at some points suggests that the interpolation makes the plasma frequency about 3% too low.", "The remaining notes are on the crystal's structure and ground state.", "The magnetic order is undecided, since the lowest states are too close to rank with confidence. DFT often gives a metal weak moments that the real one lacks, so this one's may not be real."]}, "run_times": {"this_property": ["r²SCAN single point with band energies, 90 runs (20 atoms, 288 k-points, spin-polarised): from 78 s (bands at 110 k-points) to 4.7 min (bands at 308 k-points) on 16 vCPUs, summing to 3.5 h.", "BoltzTraP2, band interpolation and Boltzmann transport, 4 runs (20 atoms): from 5 s (18 bands, 110 irreducible k-points) to 23 s (20 bands, 2,466 irreducible k-points) on 4 vCPUs (AMD EPYC), summing to 39 s.", "BoltzTraP2, band interpolation and Boltzmann transport, 2 runs (20 atoms, 20 bands): 2.1 min (7,291 irreducible k-points) and 13 min (15,250 irreducible k-points) on 32 vCPUs (AMD EPYC).", "Together these used 64 vCPU-hours."]}}